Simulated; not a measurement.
{"formula": "C6H24B2CrN2", "space_group": "C2/c", "property": "refractive index and optical absorption", "method": {"name": "r²SCAN+rVV10 by independent particles, moved to HSE06's gap, without excitons, local fields, phonons or spin–orbit coupling", "program": "dft", "known_error": "We have no test on magnets, and in our tests on 54 other crystals with direct gaps over 1.2 eV, it missed the refractive index measured below the gap by 3% on average."}, "notes": ["In a magnet one shift for all transitions is crude, and those within an ion's own shell, which colour many such crystals, are missing.", "HSE06 can open a false gap in a magnetic chalcogenide, pnictide or intermetallic compound of V, Cr, Fe, Co or Ni that is really a metal, or make a real gap far too wide: in one of our tests three times the measured one.", "The onsets share the error of HSE06's gap. In our tests on 44 magnetic insulators of 3d metals, HSE06 missed the measured gap, mostly an edge of absorption, by 0.7 eV on average, and was usually too wide.", "Coordinates of k are in the reciprocal axes of the conventional cell.", "The remaining notes are on the crystal's structure and ground state.", "Without a U, the gap in r²SCAN+rVV10 of a compound with moments on an open d shell can be several times too narrow.", "r²SCAN+rVV10 can choose the wrong magnetic order, or give one to a crystal that really has none."], "caution": "Some of these results are doubtful; see the notes after them.", "values": {"refractive_index_at_long_wavelengths": 1.59, "electronic_permittivity": 2.52, "refractive_index_at_589_nm": 1.6, "refractive_index_at_589_nm_by_polarisation": {"at 38° from c": 1.59, "along b": 1.61, "at 12° from a": 1.61}, "birefringence_at_long_wavelengths": 0.027, "birefringence_at_589_nm": 0.029, "abbe_number": 54, "onset_of_direct_absorption_at_1_per_μm_eV": 4.49, "onset_above_band_gap_eV": 0.02, "onset_of_direct_absorption_at_10_per_μm_eV": 6.35, "direct_absorption_at_589_nm_per_μm": 0, "efficiency_of_an_ideal_solar_cell_0.5_μm_thick_by_direct_absorption_percent": 0.0}, "structure": {"cell": {"a": 8.369, "b": 15.641, "c": 9.366, "beta": 115.78}, "sites": [["N", "8f", 0.1865, 0.1259, 0.2867], ["H", "8f", 0.0578, 0.3302, 0.5538], ["H", "8f", 0.0763, 0.4422, 0.5897], ["H", "8f", 0.1085, 0.2009, 0.43], ["H", "8f", 0.1024, 0.0393, 0.6179], ["H", "8f", 0.1035, 0.1443, 0.039], ["H", "8f", 0.1491, 0.1547, 0.7185], ["H", "8f", 0.1625, 0.2612, 0.2968], ["H", "8f", 0.148, 0.4297, 0.2365], ["H", "8f", 0.1663, 0.6038, 0.9673], ["H", "8f", 0.1838, 0.946, 0.3565], ["H", "8f", 0.1915, 0.3059, 0.8346], ["H", "8f", 0.2052, 0.4191, 0.8635], ["Cr", "4e", 0, 0.0251, 0.25], ["B", "8f", 0.1985, 0.081, 0.7372], ["C", "8f", 0.0963, 0.2031, 0.3091], ["C", "8f", 0.143, 0.3864, 0.5718], ["C", "8f", 0.2251, 0.1373, 0.1479]], "relaxed_in": "r²SCAN+rVV10", "starting_structure": "a measured one from the Crystallography Open Database"}, "ground_state": {"method": "r²SCAN+rVV10", "program": "dft", "energy_above_hull_meV_per_atom": 243, "magnetic_order": "antiferromagnetic"}, "notes_on_the_results": {"notes": ["Every transition is moved up by 2.03 eV, which makes the least direct gap 4.48 eV, as in HSE06. That is also its band gap, to within 0.02 eV.", "The transition across r²SCAN+rVV10's least direct gap, at a point near k = (0.64, 0, −0.46), is weak: its Kane energy 2|p|²/m is 0.01 eV, as a mean over polarisations. The first transition at that point whose mean Kane energy is 1 eV or more lies 2.74 eV higher.", "Some polarisation reaches 1 per μm at 4.48 eV, but from 4.63 to 4.97 eV none does, and only at 5.71 eV do they all. The first polarisation lies at 7° from c and the last perpendicular to the bc plane, 85° apart. In between, the strongest absorption falls back to 0.00 per μm, at 4.81 eV.", "Up to 11 eV, the mean ε₂, smoothed by 0.1 eV, has peaks of 1.5 at 7.2 eV, 0.99 at 7.9 eV and 1.4 at 9.0 eV.", "A weaker band lies below the main absorption, and the onset at 1 per μm may be either's.", "The remaining notes are on the crystal's structure and ground state.", "Its volume ends 6% smaller than in the measured structure from which it began. The calculation leaves out thermal and zero-point expansion."]}, "run_times": {"this_property": ["HSE06 single point with band energies (70 atoms, 20 k-points, bands at 6 k-points, spin-polarised): 75 s on 32 vCPUs (AMD EPYC).", "r²SCAN+rVV10 single point with independent-particle optics (70 atoms, 80 k-points, 237 bands, k·p interpolation between the k-points, spin-polarised): 2.8 min on 16 vCPUs (AMD EPYC).", "r²SCAN+rVV10 single point with independent-particle optics (70 atoms, 80 k-points, 1 k-point for the optics, 97 empty bands, spin-polarised): 1.9 min on 16 vCPUs (AMD EPYC).", "Together these used 1.9 vCPU-hours."]}}